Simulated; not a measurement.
{"film": "amorphous In–Zn oxide (In:Zn = 5:1)", "defect": "one added H", "method": "Plane-wave PAW DFT in VASP 6.6.1, with the potentials In_d, Ga_d_GW, Zn, O and H, at 450 eV, in a periodic amorphous cell of about 72 metal atoms, made self-consistent at the one k-point (¼, ¼, ¼). Each run begins with a rough one in PBEsol, which in a charged cell gives a BRMIX warning, as it starts from neutral atoms. Every run is a single point at a structure that r²SCAN relaxed in our DFT code, in a cell that a learned potential had quenched. A defect's structure is a minimum from a search about one site. It needn't be the lowest there, nor its charge the stable one. The cell has one defect for about 100 O, and a uniform background cancels any charge. Its O are matched to the perfect film's by the least movement, which also names any vacant site, and a distance from the defect is from the nearest of that site and its H. r²SCAN and LAK are meta-GGAs, and HSE06 is a screened hybrid. A shift is a core electron's binding energy, as XPS sees it, less its element's mean in the perfect cell. An initial-state shift has no hole, and is that of the depth of r²SCAN's 1s level, for the metals too. A shift with the hole comes from the cost in total energy of taking an electron from one atom's O 1s, In 3d, Ga 2p or Zn 2p shell and out of the cell, while the valence electrons relax, without spin, and the atoms and the other core electrons are held. That cost less the 1s level's depth is set against its mean over eight O, or two atoms of that metal, drawn at random from the perfect cell, and the difference is added to the initial-state shift. A defect's cell is aligned with the perfect one on the levels of the half of the atoms that lie furthest from the defect. The atoms described are any hydroxyl's O, the nearest metal to any H on metal and, where electrons are trapped, the nearby metal or pair of metals whose spheres gain most s electrons in r²SCAN. Beside an H, those must also match the metals that hold the electrons in our DFT code. If that leaves no O or no metal, the most changed one is added, which is that within 4 Å whose 1s level the defect moves most, up or down. In, Ga and Zn count as bonded to O within 2.65, 2.35 and 2.5 Å, and to H within 2.45, 2.2 and 2.25, and H to O within 1.3. Sites with no such form, which can be most of them, give no value. Two sites that lead to one form count once, and a quantity is over those that have it in all its methods.", "film's_making": "The film is modelled by 7 cubic, periodic and stoichiometric cells of 174 atoms, with no surface and no hydrogen of their own. A learned potential cooled each from a melt, at 30 K/ps from 1,900 to 700 K, at no pressure. Most compositions were cooled more slowly, but those like this one then tend to crystallise. 1 more of this film's cells was dropped for beginning to crystallise. r²SCAN relaxed the cells to zero pressure, though a cube keeps a shear stress of about 1 GPa, and aged them: it put a vacancy (neutral, and +2) or a proton at each O, or a hydride beside each metal atom, relaxed, undid that and relaxed again, and kept any form that was over 0.04 eV lower with no O–O or metal–metal bond. A wider search can still find lower ones. A sputtered or ALD film isn't made so, and its structure may differ.", "known_errors": "An initial-state shift can have the wrong sign beside a defect: in our first 450 or so defects, r²SCAN's hole added 0.4 to 1.0 eV at a hydroxyl, and took 0.3 to 1.0 eV from a metal with trapped electrons, 0.2 ± 0.1 from a hydride's metal and 0.1 ± 0.2 from an O beside a vacancy. Beside a charged defect that was alone, with no free carriers, the shifts would be roughly 0.2 eV higher for each positive charge and lower for each negative one, which can be 100% of them, and that isn't added. The few drawn atoms leave the zero of the shifts with a hole unsure by about 0.04 eV, or 8% of a shift of 0.5 eV. In five defects' cells, a cutoff of 600 eV or four k-points moved r²SCAN's shifts by at most 0.01 eV, or 2% of their mean size. Between gases, such shifts were within about 5% of those of PySCF with all electrons, though each metal had only two or three gases. No larger cell was tried, and no second code has repeated a film.", "lab_check": "Against hydroxyls' measured O 1s shifts in eight crystalline hydroxides and oxyhydroxides, r²SCAN's were 14% (0.16 eV) off on average, mostly too small, which passes our bar of 25%. LAK's and HSE06's were 12% off. In amorphous InGaZnO₄, ZnGa₂O₄ and ZnAl₂O₄, seven separations of O 1s from a metal's line, less the same in that metal's own oxide, were 92% (0.23 eV) off in r²SCAN, which misses that bar, though the sources themselves scatter by 0.1 to 0.3 eV. The shifts of metal–metal bonds in GaSe and InSe had the right sign and were 33% too small, but are too few for a test. No shift at a vacancy or a hydride was checked.", "summary_of": "XPS shifts", "density_g/cm³": 6.63, "cells": 7, "the In 3d shift of a metal with a share of the trapped electrons at charge −1 (with two electrons trapped on metals), with the hole, in eV": {"values": 44, "how_many_of_those_are_of_a_form_that": {"is shallow in r²SCAN, and may ionise in a larger cell": 38, "leaves a lasting rearrangement of the film": 30, "is of a sort that in HSE06 is almost never as stable as charge +1, except in Ga-rich films with no In": 44, "lies over another that a wider search found at its site": 4, "relaxes to another structure in HSE06": 7}, "mean": {"r²SCAN": -0.35, "LAK": -0.39, "HSE06": -0.42}, "standard_deviation": {"r²SCAN": 0.2, "LAK": 0.22, "HSE06": 0.23}, "least": {"r²SCAN": -0.76, "LAK": -0.87, "HSE06": -0.87}, "most": {"r²SCAN": 0.09, "LAK": 0.08, "HSE06": 0.03}, "mean_by_the_atom's_neighbours,_or_for_a_hydroxyl's_H_by_its_O's": {"3 O (13 values)": {"r²SCAN": -0.31, "LAK": -0.33, "HSE06": -0.35}, "4 O (17 values)": {"r²SCAN": -0.36, "LAK": -0.42, "HSE06": -0.44}, "5 O (14 values)": {"r²SCAN": -0.37, "LAK": -0.41, "HSE06": -0.46}}}, "the In 3d shift of the most changed metal within 4 Å at charge +1, with the hole, in eV": {"values": 21, "how_many_of_those_are_of_a_form_that": {"lies over another that a wider search found at its site": 1, "leaves a lasting rearrangement of the film": 1}, "mean": {"r²SCAN": 0.12, "LAK": 0.11, "HSE06": 0.14}, "standard_deviation": {"r²SCAN": 0.24, "LAK": 0.23, "HSE06": 0.25}, "least": {"r²SCAN": -0.37, "LAK": -0.37, "HSE06": -0.37}, "most": {"r²SCAN": 0.4, "LAK": 0.39, "HSE06": 0.45}, "mean_by_the_atom's_neighbours,_or_for_a_hydroxyl's_H_by_its_O's": {"4 O (3 values)": {"r²SCAN": 0.25, "LAK": 0.22, "HSE06": 0.28}, "5 O (11 values)": {"r²SCAN": 0.22, "LAK": 0.2, "HSE06": 0.25}, "6 O (7 values)": {"r²SCAN": -0.09, "LAK": -0.08, "HSE06": -0.09}}}, "the In 3d shift of the nearest metal to an H on metal at charge −1, with the hole, in eV": {"values": 25, "how_many_of_those_are_of_a_form_that": {"is of a sort that usually isn't the lowest at this charge": 25, "leaves a lasting rearrangement of the film": 10, "lies over another that a wider search found at its site": 3, "relaxes to another structure in HSE06": 2}, "mean": {"r²SCAN": -0.1, "LAK": -0.12, "HSE06": -0.11}, "standard_deviation": {"r²SCAN": 0.28, "LAK": 0.3, "HSE06": 0.29}, "least": {"r²SCAN": -0.77, "LAK": -0.87, "HSE06": -0.8}, "most": {"r²SCAN": 0.3, "LAK": 0.31, "HSE06": 0.32}, "mean_by_the_atom's_neighbours,_or_for_a_hydroxyl's_H_by_its_O's": {"4 O and 1 H (6 values)": {"r²SCAN": -0.12, "LAK": -0.16, "HSE06": -0.12}, "5 O and 1 H (18 values)": {"r²SCAN": -0.09, "LAK": -0.11, "HSE06": -0.11}}}, "the O 1s shift of a hydroxyl's O at charge +1, with the hole, in eV": {"values": 28, "how_many_of_those_are_of_a_form_that": {"lies over another that a wider search found at its site": 3, "leaves a lasting rearrangement of the film": 2}, "mean": {"r²SCAN": 1.54, "LAK": 1.69, "HSE06": 1.55}, "standard_deviation": {"r²SCAN": 0.32, "LAK": 0.33, "HSE06": 0.33}, "least": {"r²SCAN": 1.0, "LAK": 1.12, "HSE06": 1.0}, "most": {"r²SCAN": 2.24, "LAK": 2.39, "HSE06": 2.26}, "mean_by_the_atom's_neighbours,_or_for_a_hydroxyl's_H_by_its_O's": {"In2Zn (6 values)": {"r²SCAN": 1.67, "LAK": 1.81, "HSE06": 1.67}, "In3 (17 values)": {"r²SCAN": 1.53, "LAK": 1.68, "HSE06": 1.54}}}, "the O 1s shift of a hydroxyl's O at charge −1 (with two electrons trapped on metals), with the hole, in eV": {"values": 29, "how_many_of_those_are_of_a_form_that": {"is shallow in r²SCAN, and may ionise in a larger cell": 25, "leaves a lasting rearrangement of the film": 21, "is of a sort that in HSE06 is almost never as stable as charge +1, except in Ga-rich films with no In": 29, "lies over another that a wider search found at its site": 3, "relaxes to another structure in HSE06": 4}, "mean": {"r²SCAN": 1.13, "LAK": 1.24, "HSE06": 1.1}, "standard_deviation": {"r²SCAN": 0.44, "LAK": 0.46, "HSE06": 0.46}, "least": {"r²SCAN": 0.27, "LAK": 0.36, "HSE06": 0.21}, "mean_by_the_atom's_neighbours,_or_for_a_hydroxyl's_H_by_its_O's": {"In2Zn (7 values)": {"r²SCAN": 1.11, "LAK": 1.21, "HSE06": 1.07}, "In3 (12 values)": {"r²SCAN": 1.36, "LAK": 1.47, "HSE06": 1.34}, "InZn (4 values)": {"r²SCAN": 0.98, "LAK": 1.09, "HSE06": 0.93}}}, "the O 1s shift of the most changed O within 4 Å at charge −1, with the hole, in eV": {"values": 30, "how_many_of_those_are_of_a_form_that": {"is of a sort that usually isn't the lowest at this charge": 30, "leaves a lasting rearrangement of the film": 11, "lies over another that a wider search found at its site": 3, "relaxes to another structure in HSE06": 2}, "mean": {"r²SCAN": -0.28, "LAK": -0.29, "HSE06": -0.3}, "standard_deviation": {"r²SCAN": 0.31, "LAK": 0.32, "HSE06": 0.32}, "least": {"r²SCAN": -0.99, "LAK": -1.03, "HSE06": -1.03}, "most": {"r²SCAN": 0.41, "LAK": 0.4, "HSE06": 0.42}, "mean_by_the_atom's_neighbours,_or_for_a_hydroxyl's_H_by_its_O's": {"In3 (11 values)": {"r²SCAN": -0.51, "LAK": -0.52, "HSE06": -0.53}, "In3Zn (9 values)": {"r²SCAN": -0.12, "LAK": -0.13, "HSE06": -0.13}, "In4 (7 values)": {"r²SCAN": -0.13, "LAK": -0.13, "HSE06": -0.13}}}, "the Zn 2p shift of the most changed metal within 4 Å at charge +1, with the hole, in eV": {"values": 7, "how_many_of_those_are_of_a_form_that": {"lies over another that a wider search found at its site": 2, "leaves a lasting rearrangement of the film": 1}, "mean": {"r²SCAN": 0.18, "LAK": 0.19, "HSE06": 0.19}, "standard_deviation": {"r²SCAN": 0.37, "LAK": 0.39, "HSE06": 0.38}, "least": {"r²SCAN": -0.36, "LAK": -0.37, "HSE06": -0.38}, "most": {"r²SCAN": 0.57, "LAK": 0.58, "HSE06": 0.59}}, "the Zn 2p shift of the nearest metal to an H on metal at charge −1, with the hole, in eV": {"values": 5, "how_many_of_those_are_of_a_form_that": {"is of a sort that usually isn't the lowest at this charge": 5, "leaves a lasting rearrangement of the film": 1}, "mean": {"r²SCAN": -0.07, "LAK": -0.11, "HSE06": -0.1}, "standard_deviation": {"r²SCAN": 0.16, "LAK": 0.18, "HSE06": 0.15}, "least": {"r²SCAN": -0.25, "LAK": -0.32, "HSE06": -0.28}, "most": {"r²SCAN": 0.12, "LAK": 0.1, "HSE06": 0.06}}, "the change from the perfect film in the mean initial-state shift of the O other than a hydroxyl's within 4 Å of the defect at charge +1, in eV": {"values": 28, "how_many_of_those_are_of_a_form_that": {"lies over another that a wider search found at its site": 3, "leaves a lasting rearrangement of the film": 2}, "mean": {"r²SCAN": 0.07}, "standard_deviation": {"r²SCAN": 0.07}, "least": {"r²SCAN": -0.08}, "most": {"r²SCAN": 0.17}}, "the change from the perfect film in the mean initial-state shift of the O other than a hydroxyl's within 4 Å of the defect at charge −1 (with two electrons trapped on metals), in eV": {"values": 29, "how_many_of_those_are_of_a_form_that": {"is shallow in r²SCAN, and may ionise in a larger cell": 25, "leaves a lasting rearrangement of the film": 21, "is of a sort that in HSE06 is almost never as stable as charge +1, except in Ga-rich films with no In": 29, "lies over another that a wider search found at its site": 3, "relaxes to another structure in HSE06": 4}, "mean": {"r²SCAN": -0.03}, "standard_deviation": {"r²SCAN": 0.09}, "least": {"r²SCAN": -0.16}, "most": {"r²SCAN": 0.28}}, "the change from the perfect film in the mean initial-state shift of the O within 4 Å of the defect at charge −1, in eV": {"values": 30, "how_many_of_those_are_of_a_form_that": {"is of a sort that usually isn't the lowest at this charge": 30, "leaves a lasting rearrangement of the film": 11, "lies over another that a wider search found at its site": 3, "relaxes to another structure in HSE06": 2}, "mean": {"r²SCAN": -0.08}, "standard_deviation": {"r²SCAN": 0.09}, "least": {"r²SCAN": -0.24}, "most": {"r²SCAN": 0.19}}, "the change from the perfect film in the number of the cell's O other than a hydroxyl's with an initial-state shift of over +0.8 eV at charge +1": {"values": 28, "how_many_of_those_are_of_a_form_that": {"lies over another that a wider search found at its site": 3, "leaves a lasting rearrangement of the film": 2}, "mean": {"r²SCAN": 0.18}, "standard_deviation": {"r²SCAN": 0.39}, "least": {"r²SCAN": 0.0}, "most": {"r²SCAN": 1.0}}, "the change from the perfect film in the number of the cell's O other than a hydroxyl's with an initial-state shift of over +0.8 eV at charge −1 (with two electrons trapped on metals)": {"values": 29, "how_many_of_those_are_of_a_form_that": {"is shallow in r²SCAN, and may ionise in a larger cell": 25, "leaves a lasting rearrangement of the film": 21, "is of a sort that in HSE06 is almost never as stable as charge +1, except in Ga-rich films with no In": 29, "lies over another that a wider search found at its site": 3, "relaxes to another structure in HSE06": 4}, "mean": {"r²SCAN": -0.03}, "standard_deviation": {"r²SCAN": 0.42}, "least": {"r²SCAN": -1.0}, "most": {"r²SCAN": 1.0}}, "the change from the perfect film in the number of the cell's O with an initial-state shift of over +0.8 eV at charge −1": {"values": 30, "how_many_of_those_are_of_a_form_that": {"is of a sort that usually isn't the lowest at this charge": 30, "leaves a lasting rearrangement of the film": 11, "lies over another that a wider search found at its site": 3, "relaxes to another structure in HSE06": 2}, "mean": {"r²SCAN": 0.0}, "standard_deviation": {"r²SCAN": 0.26}, "least": {"r²SCAN": -1.0}, "most": {"r²SCAN": 1.0}}}